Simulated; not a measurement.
{"formula": "LiInP2Se6", "space_group": "C2", "property": "effective masses", "method": {"name": "r²SCAN+rVV10 without spin–orbit coupling or phonons, as the bare bands' conductivity masses, averaged over each edge's carriers at 300 K", "program": "The DFT code and BoltzTraP2 26.3.1", "known_error": "In our tests against HSE06 with spin–orbit coupling, r²SCAN's mean masses were 8% off for the electrons of 12 semiconductors and 13% off for the holes of nine, which were mostly too light."}, "notes": ["The layers lie in the ab plane.", "A carrier's mass is the harmonic mean over directions.", "The distance to the next band is the least at one k-point, among the states within 0.1 eV of the edge.", "Spin–orbit coupling on its heavy atoms can change the masses markedly.", "Coordinates of k are in the reciprocal axes of the conventional cell.", "The remaining notes are on the crystal's structure and ground state.", "The gap in r²SCAN+rVV10 is typically 20 to 30% too narrow, by our tests."], "structure": {"cell": {"a": 6.411, "b": 11.112, "c": 7.135, "beta": 106.91}, "sites": [["Li", "2a", 0, 0, 0], ["In", "2a", 0, 0.6656, 0], ["P", "4c", 0.053, 0.3325, 0.164], ["Se", "4c", 0.2447, 0.1682, 0.2545], ["Se", "4c", 0.2473, 0.496, 0.255], ["Se", "4c", 0.2534, 0.8338, 0.2529]], "relaxed_in": "r²SCAN+rVV10", "starting_structure": "a calculated one, made by putting other elements into a structure from the Materials Project or the Crystallography Open Database and relaxing it with the learned potential PET-OMat"}, "values": {"electron_mass_mₑ": 0.28, "electron_masses_by_direction_mₑ": {"at 7° from the normal to the bc plane": 0.21, "along b": 0.23, "at 7° from c": 0.68}, "electron_mass_within_layers_mₑ": 0.22, "electron_density_of_states_mass_mₑ": 0.31, "effective_density_of_conduction_states_at_300_K_per_cm3": 4.3e+18, "conduction_bottom_at": "Γ", "distance_to_the_next_conduction_band_eV": 1.1, "hole_mass_mₑ": 0.76, "hole_masses_by_direction_mₑ": {"along b": 0.54, "at 5° from a": 0.55, "at 5° from the normal to the ab plane": 4.0}, "hole_mass_within_layers_mₑ": 0.55, "hole_density_of_states_mass_mₑ": 1.6, "effective_density_of_valence_states_at_300_K_per_cm3": 4.9e+19, "valence_top_at": "near k = (0.34, 0.99, −0.38)", "distance_to_the_next_valence_band_eV": 0.35}, "ground_state": {"method": "r²SCAN+rVV10", "program": "dft", "energy_above_hull_meV_per_atom": 0, "magnetic_order": "none"}, "run_times": {"this_property": ["r²SCAN+rVV10 single point with band energies, 5 runs (10 atoms, 36 k-points): from 10 s (bands at 243 k-points) to 39 s (bands at 277 k-points) on 16 vCPUs, summing to 90 s.", "r²SCAN+rVV10 single point with band energies (10 atoms, 36 k-points, bands at 1 k-point): 20 s on 4 vCPUs (Intel Xeon).", "BoltzTraP2, band interpolation and Boltzmann transport (10 atoms, 3 bands, 560 irreducible k-points): 6 s on 4 vCPUs (AMD EPYC).", "Together these used 26 vCPU-minutes."]}}